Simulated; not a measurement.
{"formula": "CsBiZn2Br8", "space_group": "R-3", "property": "band gap", "method": {"name": "HSE06, without phonons or spin–orbit coupling, but for the values that name the coupling", "program": "dft", "known_error": "In our tests on 56 compounds of Tl, Pb or Bi, HSE06 without spin–orbit coupling missed the measured gap by 0.5 eV on average, and was usually too wide."}, "notes": ["HSE06's band edges were sought on its k-mesh, at points where the ground state's bands lie at or near their edges, and where its own levels pointed to a narrower gap. So a place that symmetry doesn't fix is usually taken from those bands, and is only rough.", "The change that spin–orbit coupling makes to the gap is from HSE06 made self-consistent with it.", "In our tests on 16 gaps under 4 eV, HSE06 with the coupling was 0.2 eV narrower than measured on average, and it can be 1 eV narrower in an ionic crystal.", "Coordinates of k are in the reciprocal axes of the conventional cell."], "values": {"band_gap_eV": 3.62, "gap_type": "indirect", "valence_top_at": "near k = (0.64, −0.32, 0.69)", "conduction_bottom_at": "zone-boundary point k = (0, 0, 1.5)", "least_direct_gap_eV": 3.7, "least_direct_gap_at": "zone-boundary point k = (0, 0, 1.5)", "band_gap_with_spin_orbit_eV": 2.62, "gap_type_with_spin_orbit": "direct, or nearly so", "least_direct_gap_with_spin_orbit_eV": 2.62}, "structure": {"cell": {"a": 6.765, "c": 29.25}, "sites": [["Cs", "3a", 0, 0, 0], ["Bi", "3b", 0, 0, 0.5], ["Zn", "6c", 0, 0, 0.2525], ["Br", "6c", 0, 0, 0.3319], ["Br", "18f", 0.0064, 0.3189, 0.8897]], "relaxed_in": "r²SCAN+rVV10", "starting_structure": "a calculated one from the Alexandria database"}, "ground_state": {"method": "r²SCAN+rVV10", "program": "dft", "energy_above_hull_meV_per_atom": 27, "band_gap_eV": 3.0, "band_gap_with_spin_orbit_eV": 2.04, "magnetic_order": "none"}, "run_times": {"this_property": ["HSE06 single point with band energies, 2 runs (12 atoms, bands at 2 k-points): 14 s (16 k-points) and 47 s (32 k-points) on 16 vCPUs (Intel Xeon).", "HSE06+SOC single point with band energies (12 atoms, 16 k-points, bands at 2 k-points): 56 s on 16 vCPUs (AMD EPYC).", "Together these used 31 vCPU-minutes."]}}